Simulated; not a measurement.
{"formula": "NiAlCrO4", "space_group": "P4_122", "property": "piezoelectric response", "method": {"name": "r²SCAN+U (U = 2.4 eV on Ni and 1 eV on Cr), from the Berry phases and stresses of strained cells, the Born charges and the vibrations at Γ, at 0 K, with those charges from Berry phases, and with the electronic permittivity in HSE06, in its magnetic order and averaged over that order's domains", "program": "dft", "known_error": "In our tests of r²SCAN on three crystals like wurtzite, d₃₃ was 2 to 20% from the measured one, and a soft crystal's coefficients, or those whose electrons' and atoms' parts largely cancel, can be much further off; none of those tests was on a magnet."}, "notes": ["Perturbation theory here doesn't take r²SCAN with spin, so the electronic permittivity, on which k² and g rest in part, is HSE06's. In our tests HSE06's electronic permittivity was 5% below the measured one in MnO, and 7 to 25% below PBEsol+U's in four oxides.", "The coefficients are the independent ones of one structural domain, in Voigt's notation, with x along a and y in the plane of a and b. e is for a held strain, and d for a free crystal. Both change sign in the inverted crystal.", "The remaining notes are on the crystal's structure and ground state.", "In our tests on oxides, the gap in r²SCAN with a U missed measured ones by 0.5 eV on average, and was about as often too wide as too narrow.", "r²SCAN+U can choose the wrong magnetic order, or give one to a crystal that really has none."], "caution": "Some of these results are doubtful; see the notes after them.", "values": {"largest_longitudinal_e_C_per_m2": 0.0, "largest_longitudinal_d_pC_per_N": 0.0, "largest_shear_d_pC_per_N": 0.2, "size_of_hydrostatic_d_pC_per_N": 0.0, "largest_longitudinal_g_mV_m_per_N": 0.0, "largest_thickness_coupling_k2_percent": 0.0, "largest_shear_thickness_coupling_k2_percent": 0.0, "largest_clamped_film_e31f_C_per_m2": 0.02, "largest_harvesting_figure_GPa": 0.0, "e_C_per_m2": {"e14": 0.02}, "d_pC_per_N": {"d14": 0.2}, "elastic_constants_GPa": {"C11": 367, "C12": 139, "C13": 161, "C33": 341, "C44": 110, "C66": 92.7}}, "structure": {"cell": {"a": 5.78, "c": 8.155}, "sites": [["Ni", "4a", 0, 0.2463, 0], ["Al", "4c", 0.2511, 0.2511, 0.375], ["Cr", "4b", 0.5, 0.2475, 0], ["O", "8d", 0.0047, 0.2588, 0.7469], ["O", "8d", 0.258, 0.4971, 0.9945]], "relaxed_in": "r²SCAN+U (U = 2.4 eV on Ni and 1 eV on Cr)", "starting_structure": "a calculated one from the Open Quantum Materials Database"}, "ground_state": {"method": "r²SCAN+U", "program": "dft", "energy_above_hull_meV_per_atom": 0, "magnetic_order": "antiferromagnetic"}, "notes_on_the_results": {"notes": ["Its symmetry allows a shear response alone, and no longitudinal one. Of e₁₄, 0.00 comes from the electrons with the atoms held, and +0.02 from the atoms' shifts.", "A plate's most nearly longitudinal thickness vibration has a coupling k² of under 0.1%, however the plate is cut. A shear thickness vibration's k² is under 0.1% in any cut.", "In a film that its substrate holds in the plane, the transverse coefficient e₃₁,f, which is the charge on its faces for a stretch in the plane, is up to 0.02 C/m² in size, with the film's normal along (x, y, z) = (0.38, 0.93, 0.05). The harvesting figure e₃₁,f²/ε is under 0.1 GPa.", "The largest shear coefficient of any cut is 0.2 pC/N in size, with the field along any direction normal to c, and the shear in the plane normal to the field. The crystal isn't polar, so an equal pressure on all sides gives no polarisation.", "No total e here reaches 0.1 C/m², and two programs' values can differ by 0.02 C/m², so e and the figures that follow from it are rough.", "For comparison, the crystal was relaxed again and calculated wholly in PBEsol, with a U of 2.8 eV on Cr and 6.2 eV on Ni. Its volume there is the same. Its gap on the k-mesh is then 3.20 eV. That gives a largest longitudinal e of 0.03 C/m² and d of 0.2 pC/N. That relaxation, and any run in PBEsol with phonons or Berry phases, count in this record's times, but not in its values.", "The remaining notes are on the crystal's structure and ground state.", "In rougher runs, whose k-points may differ, another magnetic order lies only 1.7 meV per Ni or Cr atom above the one that is given, and has a gap in r²SCAN+U that is about 0.3 eV narrower."]}, "run_times": {"this_property": ["r²SCAN+U finite-difference Γ-point phonons with their ground state (56 atoms, 3×3×3 k-mesh, spin-polarised): 23 min on 16 vCPUs (AMD EPYC).", "r²SCAN+U single point with Berry-phase polarisation, 48 runs (56 atoms, 3×3×3 k-mesh, spin-polarised): 17 to 81 s each on 16 vCPUs (AMD EPYC), summing to 47 min.", "HSE06 single point (56 atoms, 4 k-points, spin-polarised): 30 s on 16 vCPUs (AMD EPYC).", "HSE06 DFPT permittivity and Born charges with their ground state (56 atoms, 4 k-points, further k-points of its own for the field's response, spin-polarised): 4.2 min on 32 vCPUs (AMD EPYC).", "PBEsol+U single point, 2 runs (56 atoms, spin-polarised): 16 s (3×3×3 k-mesh) and 45 s (96 k-points) on 16 vCPUs (AMD EPYC).", "PBEsol+U relaxation (56 atoms, 3×3×3 k-mesh, spin-polarised, 4 steps): 20 s on 16 vCPUs (AMD EPYC).", "PBEsol+U single point with band energies, 2 runs (56 atoms, 96 k-points, spin-polarised): 65 s (bands at 32 k-points) and 87 s (bands at 18 k-points) on 16 vCPUs (AMD EPYC).", "PBEsol+U DFPT Γ-point phonons, permittivity and Born charges with their ground state (56 atoms, 3×3×3 k-mesh, further k-points of its own for the field's response, spin-polarised): 15 min on 16 vCPUs (AMD EPYC).", "PBEsol+U single point with Berry-phase polarisation, 5 runs (56 atoms, 3×3×3 k-mesh, spin-polarised): 23 to 49 s each on 16 vCPUs (AMD EPYC), summing to 3.2 min.", "Together these used 27 vCPU-hours."]}}